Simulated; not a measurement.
{"step": "MoCl4* + Si* → MoCl3* + SiCl*", "face": "hexagonal MoSi₂(10-11)", "about": "Part of a network of reactions for the thermal atomic layer deposition of MoSi2 on itself. The slab was cut from the crystal at rev-vdW-DF2's lattice (a = 4.612, c = 6.600 Å), and is 6.8 Å thick, with its lowest 45% of atoms held and Si outermost. In rev-vdW-DF2 it had the lowest surface energy, by only 0.7%, of 24 endings of 6 low-index faces that aren't polar, each in its smallest cell, at chemical potentials midway between those of the film's equilibria with its two neighbouring solids. In rev-vdW-DF2's tests of this slab with Cl, CO and an adatom, a finer k-mesh than the energies' moved an energy of adsorption by up to 0.02 eV (1.5%), a wider cell (where the site was the same) by 0.02 eV (1.3%), and more held layers by 0.03 eV (2.0%), where the percentages are of those energies' mean size. The solid MoSi2 of a cycle's reactions is the usual form, against which this one's static energy is +0.028 eV an atom in rev-vdW-DF2. The film is taken to be this form of the crystal, though it may grow in another, or be amorphous.", "method": "Plane-wave PAW DFT in our DFT code. rev-vdW-DF2 made the structures and vibrations, from starts that learned potentials proposed, and r²SCAN+rVV10, optB88-vdW and RPBE are single points on those structures. optB88-vdW is close kin to rev-vdW-DF2, so their agreement shows little, and RPBE has no dispersion, so it binds large fragments too weakly. A star marks what is adsorbed. Each fragment is alone in its cell on a clean face, where a film that grows is crowded and rough. Energies are electronic, with no zero-point energy unless they say so. The slab is Mo18Si42, with its lowest 27 atoms held, in a cell of 1.07 nm² by 22.5 Å, with a dipole correction. Its k-mesh is 2×2 shifted for structures and 3×3 for energies, which are extrapolated from a Gaussian smearing of 0.2 eV. Each energy had a search for lower electronic states. rev-vdW-DF2's also tested for a magnet, and the other methods have spin only where it found one. Wavenumbers are with the slab held still, so by the reduced mass the stretch of a bond to one of its atoms is too low, by up to about half where that atom is much the lighter. Reactants and products are each at their lowest found, and apart, from runs that aren't among those timed here. For a metal complex that any cycle doses, a whole silane, H2, O2, O3 and N2O, that is only among the forms in which it lands from the gas. Atoms count as bonded within 1.22 times the sum of their covalent radii plus 0.1 Å, and hollows of different stacking aren't told apart.", "search": "The learned potential PET-MAD began 18 scans and 40 guesses with the bonds half made, and refined the lowest, which it also tried at 24 other places. Another learned potential climbed from 32 copies of the lowest tops. DFT tried 1 of the lowest paths, and a lower one may exist. Moves between sites and conformers are taken to be faster than the step. One calculator jumped between all these structures, which is the likely cause of any warning on its trajectory's energy.", "known_errors": ["Against 15 barriers of small molecules on Ru, Rh, Ir and NiAl, derived from measurements (three are those of functionals that match molecular beams, one of them RPBE), the mean absolute error was 0.41 eV (46% of the mean size) in rev-vdW-DF2, 0.50 (55%) in r²SCAN+rVV10, 0.35 (39%) in optB88-vdW and 0.16 (18%) in RPBE. On average rev-vdW-DF2 put the 7 from the gas 0.56 eV (77%) too low, the 5 splittings on the surface 0.29 eV (31%) too low and the 3 recombinations 0.28 eV (22%) too high. In rev-vdW-DF2, 29 differences between them of over 0.2 eV (0.87 on average) were 58% off, and 86% had the right sign. So rev-vdW-DF2 missed our pass mark (0.2 eV and 25%, with differences under 50% off and 85% right in sign). RPBE met it. Trends between faces are barely tested. No measured case had a halogen, a precursor or a large ligand, or was on Mo or a silicide.", "In all 26 whole reactions that were checked against tabulated enthalpies (of metal halides, carbonyls and RuO₄), all four methods put the way from the gaseous precursor to the film too far uphill, by a mean 1.6 to 1.9 eV a molecule (47% to 57% of the mean size). Their spread doesn't show this error, and how it's shared among the steps is unknown.", "A random 162 steps were searched again on PET-MAD alone, about three times as hard and from another seed. In rev-vdW-DF2 its top was over 0.1 eV lower (about 14% of a typical barrier) in 24, and that much higher in 11. Only 10 of the lower ones were converged saddles that lead to the products, and those were at most 0.5 eV lower.", "As a test of the program alone, VASP made r²SCAN+rVV10 single points on the same structures for 1099 steps of smaller fragments without spin. Its barriers differed from our DFT code's by a mean 0.004 eV (0.6% of their mean size), and by at most 0.03."], "outcome": "The top is a saddle that was converged on DFT's forces, with a negative curvature along its mode. DFT relaxations from its two sides gave the structures before and after it. Those could stop at 0.05 eV/Å, so either may be a shelf and no true minimum.", "top_above_the_reactants_eV": {"rev-vdW-DF2": 0.35, "r²SCAN+rVV10": 0.58, "optB88-vdW": 0.33, "RPBE": 0.57, "range": "0.25 eV, 55% of their mean size (0.25 eV without RPBE)"}, "reaction_energy_eV": {"rev-vdW-DF2": -0.85, "r²SCAN+rVV10": -0.74, "optB88-vdW": -0.88, "RPBE": -0.85, "range": "0.14 eV, 17% of their mean size (0.14 eV without RPBE)", "signs": "agree"}, "rates": {"about": "By transition-state theory, at kT/h over the highest in free energy of the top and the two sides, with no tunnelling, diffusion or count of equivalent paths. Where two fragments meet, a constant is per site, and is to be multiplied by both coverages. The adsorbate's atoms vibrate harmonically on a rigid slab, with imaginary modes and those under 50 cm⁻¹ raised to that, which understates the entropy of what is loosely bound.", "°C": [200, 300, 400], "forward": {"rev-vdW-DF2_zero_point_change_to_the_top_eV": -0.02, "rev-vdW-DF2_prefactor_over_the_top_at_300_°C_per_s": "3.0e+12", "log10_rate_constant_per_s": {"rev-vdW-DF2": [8.9, 9.6, 10.0], "r²SCAN+rVV10": [6.5, 7.6, 8.3], "optB88-vdW": [9.2, 9.8, 10.2], "RPBE": [6.6, 7.7, 8.4], "range": [2.7, 2.2, 1.9], "range_without_RPBE": [2.7, 2.2, 1.9]}}, "backward": {"rev-vdW-DF2_zero_point_change_to_the_top_eV": -0.02, "rev-vdW-DF2_prefactor_over_the_top_at_300_°C_per_s": "2.5e+12", "log10_rate_constant_per_s": {"rev-vdW-DF2": [-0.2, 2.0, 3.6], "r²SCAN+rVV10": [-1.5, 1.0, 2.7], "optB88-vdW": [-0.3, 2.0, 3.5], "RPBE": [-2.5, 0.1, 2.0], "range": [2.3, 1.9, 1.6], "range_without_RPBE": [1.3, 1.0, 0.9]}}}, "in_rev-vdW-DF2": {"apart": {"MoCl4*": "Mo to 1 Mo and 3 Si; Cl to 1 Si; Cl to 1 Mo and 1 Si", "Si*": "Si to 1 Mo and 4 Si", "MoCl3*": "Mo to 2 Mo and 3 Si; Cl to 1 Si; Cl to 1 Mo and 1 Si", "SiCl*": "Si to 2 Mo and 3 Si"}, "along_the_path": {"before": {"eV_against_the_top_on_the_structures_mesh": -0.06, "parting_Mo1–Cl5_Å": 2.62, "forming_Cl5–Si6_Å": 3.48, "bonded": "Mo to 2 Mo and 2 Si; Cl to 1 Mo and 1 Si; Cl to 1 Si; Si to 2 Mo and 2 Si"}, "top": {"eV_against_the_top_on_the_structures_mesh": 0.0, "parting_Mo1–Cl5_Å": 2.9, "forming_Cl5–Si6_Å": 3.14, "bonded": "Mo to 2 Mo and 2 Si; Cl to 1 Si (×2); Cl to 1 Mo and 1 Si; Si to 2 Mo and 2 Si"}, "after": {"eV_against_the_top_on_the_structures_mesh": -1.25, "parting_Mo1–Cl5_Å": 4.93, "forming_Cl5–Si6_Å": 2.07, "bonded": "Mo to 2 Mo and 3 Si; Cl to 1 Si; Cl to 1 Mo and 1 Si; Si to 2 Mo and 2 Si"}}, "at_the_top": {"bonds_to_the_slab_Å": {"Mo1–Si(s)": [2.4, 2.43], "Mo1–Mo(s)": [2.72, 3.23], "Cl2–Si(s)": [2.35], "Cl3–Si(s)": [2.42], "Cl3–Mo(s)": [2.57], "Cl5–Si(s)": [2.18], "Si6–Si(s)": [2.46, 2.55], "Si6–Mo(s)": [2.67, 2.73]}, "own_bonds_Å": {"Mo1–Cl2": 2.52, "Mo1–Cl3": 2.63, "Mo1–Cl4": 2.35, "Mo1–Cl5": 2.9}, "bader_charge_e": -1.49, "bader_charges_e": {"Mo1": 0.83, "Cl2": -0.56, "Cl3": -0.62, "Cl4": -0.5, "Cl5": -0.7, "Si6": 0.06}, "work_function_eV": {"clean": 5.07, "with_it": 5.51}, "d_band_centre_of_the_bonded_atoms_when_clean_eV": -0.19, "largest_move_of_a_slab_atom_Å": 0.88, "wavenumbers_cm-1": "40i 57 80 102 105 111 144 163 171 172 175 180 191 199 219 257 289 323", "structure_Å": "Mo1 0.00 0.00 0.93; Cl2 1.11 2.05 1.90; Cl3 -2.31 1.24 1.15; Cl4 0.52 -0.82 3.08; Cl5 -1.98 -2.00 1.64; Si6 -4.46 -3.62 0.60; Mo(s) -0.09 -0.92 -1.62; Mo(s) -1.45 2.00 -1.14; Si(s) 1.08 1.66 -0.42; Si(s) 2.04 -1.06 0.13; Si(s) -4.39 0.41 0.24; Si(s) -2.18 -2.11 -0.52; Mo(s) -3.18 -4.29 -1.65; Mo(s) -4.65 -1.55 -1.18; Si(s) -5.35 -5.61 -0.55; Si(s) -6.84 -2.89 0.04"}}, "notes_on_the_results": {"doubts": ["MoCl4* moves an atom of the slab by 0.96 Å, so it doesn't simply lie on the face as that was cut.", "MoCl3* moves an atom of the slab by 0.91 Å, so it doesn't simply lie on the face as that was cut.", "The top moves an atom of the slab by 0.88 Å, so it doesn't simply lie on the face as that was cut."]}, "run_times": ["a search for a fragment's poses with the learned potential PET-MAD (65 atoms): 830 s on 16 vCPUs (Intel Xeon).", "a search for a step's saddles with the learned potential PET-MAD (66 atoms): 1,200 s on 16 vCPUs (AMD EPYC).", "rev-vdW-DF2 search for a saddle and its ends in our DFT code, with the learned potential PET-MAD choosing the steps (66 atoms): 405 s on 16 vCPUs (Intel Xeon).", "rev-vdW-DF2 relaxation of a slab in our DFT code (60 atoms): 35 s on 16 vCPUs (Intel Xeon).", "rev-vdW-DF2 single point on a slab in our DFT code, with a search for lower electronic states, 3 runs (60 to 66 atoms): 17 to 202 s each on 16 vCPUs (AMD EPYC).", "r²SCAN+rVV10 single point on a slab in our DFT code, with a search for lower electronic states, 2 runs (60 to 66 atoms): 61 to 138 s each on 16 vCPUs (AMD EPYC, Intel Xeon).", "optB88-vdW single point on a slab in our DFT code, with a search for lower electronic states, 2 runs (60 to 66 atoms): 23 to 101 s each on 16 vCPUs (AMD EPYC, Intel Xeon).", "RPBE single point on a slab in our DFT code, with a search for lower electronic states, 2 runs (60 to 66 atoms): 31 to 34 s each on 16 vCPUs (Intel Xeon).", "searches for saddles and their ends with a learned potential, and not DFT (66 atoms): 42 s on one shared H100.", "rev-vdW-DF2 force constants of an adsorbate by finite differences in our DFT code (66 atoms): 300 s on 16 vCPUs (AMD EPYC)."]}